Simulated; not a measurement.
{"material": "amorphous GeO₂ on 4H-SiC", "family": "amorphous insulators on GaN and silicon carbide", "design": {"channel": "4H-SiC", "host": "Ge", "guest": null, "share": 0.3, "nitrogen": 0}, "what": "one periodic stack of amorphous GeO₂ and 4H-SiC(0001), with two interfaces", "formula": "C120Ge35H24O82Si120", "method": "Quenched from the melt with the learned potential PET-MAD, and partly relaxed in r²SCAN with the channel's inner planes held. The barriers use this stack's line-up, HSE06 edges for the channel, and dielectric-dependent PBE0 edges for the vibrating glass. The channel is two mirrored halves, whose backs are capped with hydrogen and face each other across a gap.", "check_against_measurements": {"summary": "Barriers for holes were compared with 18 photoemission values from three groups, mostly of simple oxides on GaN. A change of insulator within one group's values was 0.63 eV off, against 1.03 eV for predicting no change, but among the metal oxides alone it was hardly better than predicting no change. Barriers for electrons failed the same check (1.6 eV off, no better than no change), and oxynitrides, the interface's own dipole and the other properties are unchecked.", "properties": {"barrier for holes": {"bar": "missed, with an error in a change of 0.63 eV, where 0.5 was allowed and predicting no change gives 1.03", "least_change_taken_as_resolved": "0.65 eV"}}, "failed": {"barrier for electrons": "an error in a change of 1.63 eV, against a bar of 0.50 and 1.60 for predicting no change"}}, "known_limit": "Against 12 measured cases on GaN and SiC, ten of this method's conduction edges were within about 0.8 eV, as often high as low. MgO's was about 3 eV too low, and that of an oxide of Al and Ti 1.5 eV too high. So a change in the barrier for electrons between insulators was no better than predicting none.", "caveats": ["By our own rule, a cell is partly crystallised if its cations' strongest Bragg peak is over half a perfect crystal's. Glassy ones have 0.15 to 0.4 of it, and some lie between.", "The hybrid's gaps of these glasses can miss those of real films by about 2 eV either way. Silica's is 9.9 eV against a measured 8.9 (Afanas'ev and Stesmans, 2000), and MgO's barriers on GaN are 2.3 eV for holes and 0.1 for electrons, against a measured 1.2 and 2.8 (Supardan and colleagues, 2019)."], "quench_ps": 13.8, "partly_crystallised": false, "strongest_bragg_peak_of_the_cations": 0.194, "barriers_ev": {"electrons": -0.125, "holes": 3.633}, "r2scan_gap_at_one_k_point_ev": 2.004, "largest_force_left_ev_angstrom": 0.078, "structure_from_learned_potential": {"lattice_angstrom": [[9.228, 5.328, 0.0], [-9.228, 5.328, 0.0], [0.0, 0.0, 46.653]], "sites_fractional": [["Si", 0.9976, 0.499, 0.5871], ["Si", 0.1688, 0.8353, 0.5875], ["Si", 0.0064, 0.0016, 0.5884], ["Si", 0.1744, 0.3434, 0.5884], ["Si", 0.338, 0.6698, 0.5875], ["Si", 0.3431, 0.174, 0.5863], ["Si", 0.5085, 0.5039, 0.5876], ["Si", 0.6683, 0.8353, 0.5871], ["Si", 0.5027, 0.0012, 0.5871], ["Si", 0.6704, 0.3417, 0.5883], ["Si", 0.8375, 0.6722, 0.5857], ["Si", 0.8401, 0.1668, 0.5884], ["C", 0.1686, 0.6674, 0.5749], ["C", 0.3364, 0.0025, 0.5741], ["C", 0.1717, 0.172, 0.5754], ["C", 0.3406, 0.5051, 0.5742], ["C", 0.5025, 0.836, 0.5731], ["C", 0.5054, 0.3376, 0.5728], ["C", 0.6703, 0.6712, 0.5732], ["C", 0.8384, 0.0004, 0.5746], ["C", 0.6717, 0.1711, 0.5759], ["C", 0.8353, 0.5035, 0.5731], ["C", 0.0052, 0.8375, 0.5734], ["C", 0.0036, 0.3347, 0.5742], ["Si", 0.1668, 0.6667, 0.5339], ["Si", 0.3338, 0.0003, 0.5335], ["Si", 0.1672, 0.1678, 0.5341], ["Si", 0.3347, 0.5008, 0.5337], ["Si", 0.5002, 0.8335, 0.5332], ["Si", 0.5011, 0.3342, 0.5331], ["Si", 0.6668, 0.6673, 0.5333], ["Si", 0.8343, 0.9998, 0.5338], ["Si", 0.6677, 0.1678, 0.5343], ["Si", 0.8332, 0.5002, 0.5332], ["Si", 0.0008, 0.8342, 0.5333], ["Si", 0.0005, 0.3332, 0.5338], ["C", 0.1667, 0.5, 0.5201], ["C", 0.3333, 0.8333, 0.5201], ["C", 0.1667, 1.0, 0.5201], ["C", 0.3333, 0.3333, 0.5201], ["C", 0.5, 0.6667, 0.5201], ["C", 0.5, 0.1667, 0.5201], ["C", 0.6667, 0.5, 0.5201], ["C", 0.8333, 0.8333, 0.5201], ["C", 0.6667, 1.0, 0.5201], ["C", 0.8333, 0.3333, 0.5201], ["C", 0.0, 0.6667, 0.5201], ["C", 0.0, 0.1667, 0.5201], ["Si", 0.1667, 0.5, 0.4795], ["Si", 0.3333, 0.8333, 0.4795], ["Si", 0.1667, 1.0, 0.4795], ["Si", 0.3333, 0.3333, 0.4795], ["Si", 0.5, 0.6667, 0.4795], ["Si", 0.5, 0.1667, 0.4795], ["Si", 0.6667, 0.5, 0.4795], ["Si", 0.8333, 0.8333, 0.4795], ["Si", 0.6667, 1.0, 0.4795], ["Si", 0.8333, 0.3333, 0.4795], ["Si", 0.0, 0.6667, 0.4795], ["Si", 0.0, 0.1667, 0.4795], ["C", 0.1667, 0.6667, 0.4659], ["C", 0.3333, 0.0, 0.4659], ["C", 0.1667, 0.1667, 0.4659], ["C", 0.3333, 0.5, 0.4659], ["C", 0.5, 0.8333, 0.4659], ["C", 0.5, 0.3333, 0.4659], ["C", 0.6667, 0.6667, 0.4659], ["C", 0.8333, 0.0, 0.4659], ["C", 0.6667, 0.1667, 0.4659], ["C", 0.8333, 0.5, 0.4659], ["C", 0.0, 0.8333, 0.4659], ["C", 0.0, 0.3333, 0.4659], ["Si", 0.1667, 0.6667, 0.4255], ["Si", 0.3333, 0.0, 0.4255], ["Si", 0.1667, 0.1667, 0.4255], ["Si", 0.3333, 0.5, 0.4255], ["Si", 0.5, 0.8333, 0.4255], ["Si", 0.5, 0.3333, 0.4255], ["Si", 0.6667, 0.6667, 0.4255], ["Si", 0.8333, 0.0, 0.4255], ["Si", 0.6667, 0.1667, 0.4255], ["Si", 0.8333, 0.5, 0.4255], ["Si", 0.0, 0.8333, 0.4255], ["Si", 0.0, 0.3333, 0.4255], ["C", 1.0, 0.5, 0.4121], ["C", 0.1667, 0.8333, 0.4121], ["C", 0.0, 0.0, 0.4121], ["C", 0.1667, 0.3333, 0.4121], ["C", 0.3333, 0.6667, 0.4121], ["C", 0.3333, 0.1667, 0.4121], ["C", 0.5, 0.5, 0.4121], ["C", 0.6667, 0.8333, 0.4121], ["C", 0.5, 1.0, 0.4121], ["C", 0.6667, 0.3333, 0.4121], ["C", 0.8333, 0.6667, 0.4121], ["C", 0.8333, 0.1667, 0.4121], ["Si", 1.0, 0.5, 0.3715], ["Si", 0.1667, 0.8333, 0.3715], ["Si", 0.0, 0.0, 0.3715], ["Si", 0.1667, 0.3333, 0.3715], ["Si", 0.3333, 0.6667, 0.3715], ["Si", 0.3333, 0.1667, 0.3715], ["Si", 0.5, 0.5, 0.3715], ["Si", 0.6667, 0.8333, 0.3715], ["Si", 0.5, 1.0, 0.3715], ["Si", 0.6667, 0.3333, 0.3715], ["Si", 0.8333, 0.6667, 0.3715], ["Si", 0.8333, 0.1667, 0.3715], ["C", 0.1667, 0.6667, 0.358], ["C", 0.3333, 0.0, 0.358], ["C", 0.1667, 0.1667, 0.358], ["C", 0.3333, 0.5, 0.358], ["C", 0.5, 0.8333, 0.358], ["C", 0.5, 0.3333, 0.358], ["C", 0.6667, 0.6667, 0.358], ["C", 0.8333, 0.0, 0.358], ["C", 0.6667, 0.1667, 0.358], ["C", 0.8333, 0.5, 0.358], ["C", 0.0, 0.8333, 0.358], ["C", 0.0, 0.3333, 0.358], ["H", 0.1667, 0.6667, 0.3351], ["H", 0.3333, 0.0, 0.3351], ["H", 0.1667, 0.1667, 0.3351], ["H", 0.3333, 0.5, 0.3351], ["H", 0.5, 0.8333, 0.3351], ["H", 0.5, 0.3333, 0.3351], ["H", 0.6667, 0.6667, 0.3351], ["H", 0.8333, 0.0, 0.3351], ["H", 0.6667, 0.1667, 0.3351], ["H", 0.8333, 0.5, 0.3351], ["H", 0.0, 0.8333, 0.3351], ["H", 0.0, 0.3333, 0.3351], ["Si", 0.9989, 0.5012, 0.9999], ["Si", 0.1656, 0.8395, 0.0], ["Si", 0.0008, 0.0071, 0.0004], ["Si", 0.1667, 0.3344, 0.0011], ["Si", 0.3341, 0.6715, 0.0001], ["Si", 0.3329, 0.1665, 0.0005], ["Si", 0.4942, 0.5012, 0.9993], ["Si", 0.6722, 0.8443, 0.9981], ["Si", 0.4951, 0.002, 0.9992], ["Si", 0.6667, 0.3361, 0.0001], ["Si", 0.8302, 0.6699, 0.9993], ["Si", 0.832, 0.1698, 0.0019], ["C", 0.165, 0.6696, 0.0125], ["C", 0.3323, 0.0015, 0.0146], ["C", 0.1682, 0.1691, 0.0142], ["C", 0.3315, 0.5032, 0.0139], ["C", 0.5026, 0.8385, 0.0124], ["C", 0.5, 0.3365, 0.0128], ["C", 0.6633, 0.6706, 0.0119], ["C", 0.8341, 0.0047, 0.0142], ["C", 0.6636, 0.1679, 0.0136], ["C", 0.833, 0.5037, 0.0133], ["C", 0.9972, 0.8364, 0.013], ["C", 0.0, 0.3359, 0.014], ["Si", 0.1662, 0.6671, 0.0536], ["Si", 0.3333, 0.0002, 0.0543], ["Si", 0.167, 0.1667, 0.0542], ["Si", 0.3333, 0.5007, 0.0541], ["Si", 0.501, 0.8345, 0.0533], ["Si", 0.5001, 0.334, 0.0536], ["Si", 0.6658, 0.6675, 0.0532], ["Si", 0.8332, 0.0004, 0.0542], ["Si", 0.6655, 0.1665, 0.054], ["Si", 0.8333, 0.5008, 0.0538], ["Si", 0.9995, 0.8338, 0.0536], ["Si", 0.0001, 0.3339, 0.0542], ["C", 0.1667, 0.5, 0.0673], ["C", 0.3333, 0.8333, 0.0673], ["C", 0.1667, 1.0, 0.0673], ["C", 0.3333, 0.3333, 0.0673], ["C", 0.5, 0.6667, 0.0673], ["C", 0.5, 0.1667, 0.0673], ["C", 0.6667, 0.5, 0.0673], ["C", 0.8333, 0.8333, 0.0673], ["C", 0.6667, 1.0, 0.0673], ["C", 0.8333, 0.3333, 0.0673], ["C", 0.0, 0.6667, 0.0673], ["C", 0.0, 0.1667, 0.0673], ["Si", 0.1667, 0.5, 0.1079], ["Si", 0.3333, 0.8333, 0.1079], ["Si", 0.1667, 1.0, 0.1079], ["Si", 0.3333, 0.3333, 0.1079], ["Si", 0.5, 0.6667, 0.1079], ["Si", 0.5, 0.1667, 0.1079], ["Si", 0.6667, 0.5, 0.1079], ["Si", 0.8333, 0.8333, 0.1079], ["Si", 0.6667, 1.0, 0.1079], ["Si", 0.8333, 0.3333, 0.1079], ["Si", 0.0, 0.6667, 0.1079], ["Si", 0.0, 0.1667, 0.1079], ["C", 0.1667, 0.6667, 0.1215], ["C", 0.3333, 0.0, 0.1215], ["C", 0.1667, 0.1667, 0.1215], ["C", 0.3333, 0.5, 0.1215], ["C", 0.5, 0.8333, 0.1215], ["C", 0.5, 0.3333, 0.1215], ["C", 0.6667, 0.6667, 0.1215], ["C", 0.8333, 0.0, 0.1215], ["C", 0.6667, 0.1667, 0.1215], ["C", 0.8333, 0.5, 0.1215], ["C", 0.0, 0.8333, 0.1215], ["C", 0.0, 0.3333, 0.1215], ["Si", 0.1667, 0.6667, 0.1619], ["Si", 0.3333, 0.0, 0.1619], ["Si", 0.1667, 0.1667, 0.1619], ["Si", 0.3333, 0.5, 0.1619], ["Si", 0.5, 0.8333, 0.1619], ["Si", 0.5, 0.3333, 0.1619], ["Si", 0.6667, 0.6667, 0.1619], ["Si", 0.8333, 0.0, 0.1619], ["Si", 0.6667, 0.1667, 0.1619], ["Si", 0.8333, 0.5, 0.1619], ["Si", 0.0, 0.8333, 0.1619], ["Si", 0.0, 0.3333, 0.1619], ["C", 1.0, 0.5, 0.1753], ["C", 0.1667, 0.8333, 0.1753], ["C", 0.0, 0.0, 0.1753], ["C", 0.1667, 0.3333, 0.1753], ["C", 0.3333, 0.6667, 0.1753], ["C", 0.3333, 0.1667, 0.1753], ["C", 0.5, 0.5, 0.1753], ["C", 0.6667, 0.8333, 0.1753], ["C", 0.5, 1.0, 0.1753], ["C", 0.6667, 0.3333, 0.1753], ["C", 0.8333, 0.6667, 0.1753], ["C", 0.8333, 0.1667, 0.1753], ["Si", 1.0, 0.5, 0.2159], ["Si", 0.1667, 0.8333, 0.2159], ["Si", 0.0, 0.0, 0.2159], ["Si", 0.1667, 0.3333, 0.2159], ["Si", 0.3333, 0.6667, 0.2159], ["Si", 0.3333, 0.1667, 0.2159], ["Si", 0.5, 0.5, 0.2159], ["Si", 0.6667, 0.8333, 0.2159], ["Si", 0.5, 1.0, 0.2159], ["Si", 0.6667, 0.3333, 0.2159], ["Si", 0.8333, 0.6667, 0.2159], ["Si", 0.8333, 0.1667, 0.2159], ["C", 0.1667, 0.6667, 0.2294], ["C", 0.3333, 0.0, 0.2294], ["C", 0.1667, 0.1667, 0.2294], ["C", 0.3333, 0.5, 0.2294], ["C", 0.5, 0.8333, 0.2294], ["C", 0.5, 0.3333, 0.2294], ["C", 0.6667, 0.6667, 0.2294], ["C", 0.8333, 0.0, 0.2294], ["C", 0.6667, 0.1667, 0.2294], ["C", 0.8333, 0.5, 0.2294], ["C", 0.0, 0.8333, 0.2294], ["C", 0.0, 0.3333, 0.2294], ["H", 0.1667, 0.6667, 0.2523], ["H", 0.3333, 0.0, 0.2523], ["H", 0.1667, 0.1667, 0.2523], ["H", 0.3333, 0.5, 0.2523], ["H", 0.5, 0.8333, 0.2523], ["H", 0.5, 0.3333, 0.2523], ["H", 0.6667, 0.6667, 0.2523], ["H", 0.8333, 0.0, 0.2523], ["H", 0.6667, 0.1667, 0.2523], ["H", 0.8333, 0.5, 0.2523], ["H", 0.0, 0.8333, 0.2523], ["H", 0.0, 0.3333, 0.2523], ["O", 0.6219, 0.8187, 0.7269], ["Ge", 0.8319, 0.3293, 0.9499], ["O", 0.4413, 0.5115, 0.8708], ["O", 0.2168, 0.2983, 0.7438], ["Ge", 0.3156, 0.3999, 0.9427], ["O", 0.9863, 0.4815, 0.9646], ["O", 0.3326, 0.1567, 0.9656], ["Ge", 0.035, 0.5084, 0.8581], ["O", 0.6536, 0.8381, 0.6223], ["O", 0.1644, 0.8384, 0.6227], ["O", 0.6512, 0.0849, 0.718], ["O", 0.0158, 0.9954, 0.6239], ["Ge", 0.8119, 0.2403, 0.7355], ["O", 0.4332, 0.9333, 0.8674], ["Ge", 0.5473, 0.6763, 0.8887], ["O", 0.9462, 0.208, 0.7242], ["O", 0.7113, 0.7143, 0.7719], ["Ge", 0.8873, 0.1531, 0.6593], ["O", 0.0683, 0.2241, 0.6685], ["O", 0.3505, 0.6825, 0.623], ["O", 0.443, 0.122, 0.8116], ["O", 0.0008, 0.0266, 0.9658], ["Ge", 0.4175, 0.1687, 0.6546], ["Ge", 0.2647, 0.8598, 0.8858], ["O", 0.0014, 0.0676, 0.8691], ["O", 0.8128, 0.3228, 0.9133], ["O", 0.2693, 0.501, 0.9197], ["Ge", 0.1832, 0.4072, 0.6591], ["O", 0.6705, 0.3633, 0.6232], ["O", 0.8347, 0.276, 0.6709], ["O", 0.4086, 0.5915, 0.7662], ["Ge", 0.9206, 0.1669, 0.8797], ["O", 0.2576, 0.8153, 0.8106], ["O", 0.2365, 0.0488, 0.7676], ["O", 0.9729, 0.7761, 0.7951], ["O", 0.246, 0.0468, 0.6674], ["Ge", 0.3454, 0.0161, 0.7439], ["O", 0.143, 0.8989, 0.8669], ["O", 0.4911, 0.7745, 0.9104], ["O", 0.0009, 0.8127, 0.6747], ["O", 0.9805, 0.4834, 0.6213], ["Ge", 0.326, 0.6795, 0.9287], ["O", 0.3301, 0.2896, 0.9174], ["O", 0.5388, 0.1226, 0.6706], ["O", 0.5711, 0.9425, 0.8174], ["O", 0.0873, 0.0528, 0.7112], ["O", 0.0356, 0.3478, 0.8672], ["Ge", 0.3234, 0.0036, 0.9473], ["Ge", 0.5012, 0.8353, 0.6379], ["O", 0.9474, 0.0103, 0.7655], ["Ge", 0.294, 0.4076, 0.7738], ["O", 0.4953, 0.9852, 0.6224], ["O", 0.3252, 0.0225, 0.9108], ["Ge", 0.5923, 0.2281, 0.7023], ["Ge", 0.6364, 0.9287, 0.6986], ["O", 0.531, 0.5061, 0.6219], ["O", 0.1683, 0.328, 0.9662], ["O", 0.1079, 0.5133, 0.6704], ["O", 0.4752, 0.0006, 0.9641], ["Ge", 0.0676, 0.8803, 0.7089], ["O", 0.322, 0.2187, 0.86], ["Ge", 0.0989, 0.9225, 0.6459], ["Ge", 0.5725, 0.6619, 0.7468], ["O", 0.6492, 0.6235, 0.669], ["Ge", 0.0523, 0.1375, 0.7388], ["O", 0.3406, 0.6767, 0.9657], ["Ge", 0.7688, 0.4378, 0.8937], ["Ge", 0.898, 0.8247, 0.7662], ["O", 0.9026, 0.1383, 0.9175], ["Ge", 0.5929, 0.9446, 0.8554], ["Ge", 0.7004, 0.5383, 0.6411], ["O", 0.8501, 0.2927, 0.772], ["O", 0.8721, 0.6033, 0.9113], ["O", 0.3615, 0.1873, 0.6212], ["O", 0.5409, 0.5163, 0.7245], ["O", 0.339, 0.4787, 0.6796], ["O", 0.7497, 0.1082, 0.8642], ["O", 0.1928, 0.3743, 0.6226], ["O", 0.1723, 0.8595, 0.9654], ["O", 0.2293, 0.8847, 0.7196], ["Ge", 0.3018, 0.1493, 0.8002], ["O", 0.4737, 0.4898, 0.9643], ["O", 0.8303, 0.1756, 0.9662], ["Ge", 0.8607, 0.9966, 0.942], ["O", 0.7543, 0.3542, 0.7202], ["O", 0.3793, 0.3363, 0.7945], ["O", 0.6999, 0.8754, 0.9631], ["O", 0.8234, 0.6698, 0.9646], ["O", 0.4562, 0.1824, 0.7277], ["O", 0.5859, 0.347, 0.8876], ["Ge", 0.5036, 0.4947, 0.6879], ["Ge", 0.0157, 0.434, 0.7847], ["O", 0.0744, 0.5986, 0.766], ["O", 0.6353, 0.8069, 0.8621], ["O", 0.4896, 0.8337, 0.6752], ["O", 0.8555, 0.4693, 0.8609], ["O", 0.9339, 0.7685, 0.7336], ["O", 0.8388, 0.6794, 0.6206], ["O", 0.4449, 0.9557, 0.764], ["O", 0.1844, 0.6679, 0.867], ["O", 0.1421, 0.3845, 0.7935], ["O", 0.5046, 0.3289, 0.6787], ["Ge", 0.4243, 0.3501, 0.885], ["O", 0.1416, 0.0657, 0.8195], ["Ge", 0.4327, 0.9581, 0.8018], ["Ge", 0.0888, 0.7071, 0.7964], ["Ge", 0.9306, 0.4557, 0.6574], ["O", 0.2265, 0.7587, 0.919], ["O", 0.6814, 0.3339, 0.9649], ["O", 0.8185, 0.5199, 0.6674], ["O", 0.7894, 0.9879, 0.6771], ["Ge", 0.1523, 0.0619, 0.8573], ["O", 0.8508, 0.1528, 0.6228], ["Ge", 0.7969, 0.6935, 0.9288], ["O", 0.8678, 0.8716, 0.9182], ["O", 0.0196, 0.5326, 0.8174], ["O", 0.6224, 0.6078, 0.9137]]}, "structure_after_r2scan": {"lattice_angstrom": [[9.228, 5.328, 0.0], [-9.228, 5.328, 0.0], [0.0, 0.0, 46.653]], "sites_fractional": [["Si", 0.9956, 0.4954, 0.5873], ["Si", 0.1663, 0.8311, 0.5869], ["Si", 0.0037, 0.9978, 0.5882], ["Si", 0.1722, 0.3392, 0.5883], ["Si", 0.3347, 0.6657, 0.5871], ["Si", 0.3407, 0.17, 0.5864], ["Si", 0.5064, 0.5003, 0.5876], ["Si", 0.6661, 0.8322, 0.587], ["Si", 0.4998, 0.9981, 0.5869], ["Si", 0.6682, 0.3373, 0.588], ["Si", 0.8354, 0.6686, 0.5859], ["Si", 0.8379, 0.1629, 0.5882], ["C", 0.166, 0.6636, 0.5747], ["C", 0.3343, 0.9994, 0.574], ["C", 0.1697, 0.1685, 0.5756], ["C", 0.3383, 0.5015, 0.5743], ["C", 0.5003, 0.8332, 0.5732], ["C", 0.503, 0.334, 0.5729], ["C", 0.6686, 0.6684, 0.5734], ["C", 0.8363, 0.9973, 0.5745], ["C", 0.6697, 0.1674, 0.576], ["C", 0.8338, 0.5005, 0.5733], ["C", 0.0026, 0.8339, 0.5734], ["C", 0.0018, 0.3316, 0.5744], ["Si", 0.1663, 0.6658, 0.5337], ["Si", 0.3335, 0.9998, 0.5334], ["Si", 0.167, 0.1672, 0.5341], ["Si", 0.3345, 0.5002, 0.5337], ["Si", 0.4999, 0.8331, 0.5332], ["Si", 0.5007, 0.3337, 0.5331], ["Si", 0.6667, 0.667, 0.5333], ["Si", 0.834, 0.9992, 0.5337], ["Si", 0.6673, 0.1671, 0.5342], ["Si", 0.833, 0.4998, 0.5333], ["Si", 0.0002, 0.8335, 0.5332], ["Si", 0.0003, 0.3327, 0.5338], ["C", 0.1667, 0.5, 0.5201], ["C", 0.3333, 0.8333, 0.5201], ["C", 0.1667, 1.0, 0.5201], ["C", 0.3333, 0.3333, 0.5201], ["C", 0.5, 0.6667, 0.5201], ["C", 0.5, 0.1667, 0.5201], ["C", 0.6667, 0.5, 0.5201], ["C", 0.8333, 0.8333, 0.5201], ["C", 0.6667, 1.0, 0.5201], ["C", 0.8333, 0.3333, 0.5201], ["C", 0.0, 0.6667, 0.5201], ["C", 0.0, 0.1667, 0.5201], ["Si", 0.1667, 0.5, 0.4795], ["Si", 0.3333, 0.8333, 0.4795], ["Si", 0.1667, 1.0, 0.4795], ["Si", 0.3333, 0.3333, 0.4795], ["Si", 0.5, 0.6667, 0.4795], ["Si", 0.5, 0.1667, 0.4795], ["Si", 0.6667, 0.5, 0.4795], ["Si", 0.8333, 0.8333, 0.4795], ["Si", 0.6667, 1.0, 0.4795], ["Si", 0.8333, 0.3333, 0.4795], ["Si", 0.0, 0.6667, 0.4795], ["Si", 0.0, 0.1667, 0.4795], ["C", 0.1667, 0.6667, 0.4659], ["C", 0.3333, 0.0, 0.4659], ["C", 0.1667, 0.1667, 0.4659], ["C", 0.3333, 0.5, 0.4659], ["C", 0.5, 0.8333, 0.4659], ["C", 0.5, 0.3333, 0.4659], ["C", 0.6667, 0.6667, 0.4659], ["C", 0.8333, 0.0, 0.4659], ["C", 0.6667, 0.1667, 0.4659], ["C", 0.8333, 0.5, 0.4659], ["C", 0.0, 0.8333, 0.4659], ["C", 0.0, 0.3333, 0.4659], ["Si", 0.1667, 0.6667, 0.4255], ["Si", 0.3333, 0.0, 0.4255], ["Si", 0.1667, 0.1667, 0.4255], ["Si", 0.3333, 0.5, 0.4255], ["Si", 0.5, 0.8333, 0.4255], ["Si", 0.5, 0.3333, 0.4255], ["Si", 0.6667, 0.6667, 0.4255], ["Si", 0.8333, 0.0, 0.4255], ["Si", 0.6667, 0.1667, 0.4255], ["Si", 0.8333, 0.5, 0.4255], ["Si", 0.0, 0.8333, 0.4255], ["Si", 0.0, 0.3333, 0.4255], ["C", 1.0, 0.5, 0.4121], ["C", 0.1667, 0.8333, 0.4121], ["C", 0.0, 0.0, 0.4121], ["C", 0.1667, 0.3333, 0.4121], ["C", 0.3333, 0.6667, 0.4121], ["C", 0.3333, 0.1667, 0.4121], ["C", 0.5, 0.5, 0.4121], ["C", 0.6667, 0.8333, 0.4121], ["C", 0.5, 1.0, 0.4121], ["C", 0.6667, 0.3333, 0.4121], ["C", 0.8333, 0.6667, 0.4121], ["C", 0.8333, 0.1667, 0.4121], ["Si", 1.0, 0.5, 0.3715], ["Si", 0.1667, 0.8333, 0.3715], ["Si", 0.0, 0.0, 0.3715], ["Si", 0.1667, 0.3333, 0.3715], ["Si", 0.3333, 0.6667, 0.3715], ["Si", 0.3333, 0.1667, 0.3715], ["Si", 0.5, 0.5, 0.3715], ["Si", 0.6667, 0.8333, 0.3715], ["Si", 0.5, 1.0, 0.3715], ["Si", 0.6667, 0.3333, 0.3715], ["Si", 0.8333, 0.6667, 0.3715], ["Si", 0.8333, 0.1667, 0.3715], ["C", 0.1667, 0.6667, 0.358], ["C", 0.3333, 0.0, 0.358], ["C", 0.1667, 0.1667, 0.358], ["C", 0.3333, 0.5, 0.358], ["C", 0.5, 0.8333, 0.358], ["C", 0.5, 0.3333, 0.358], ["C", 0.6667, 0.6667, 0.358], ["C", 0.8333, 0.0, 0.358], ["C", 0.6667, 0.1667, 0.358], ["C", 0.8333, 0.5, 0.358], ["C", 0.0, 0.8333, 0.358], ["C", 0.0, 0.3333, 0.358], ["H", 0.1667, 0.6667, 0.3351], ["H", 0.3333, 0.0, 0.3351], ["H", 0.1667, 0.1667, 0.3351], ["H", 0.3333, 0.5, 0.3351], ["H", 0.5, 0.8333, 0.3351], ["H", 0.5, 0.3333, 0.3351], ["H", 0.6667, 0.6667, 0.3351], ["H", 0.8333, 0.0, 0.3351], ["H", 0.6667, 0.1667, 0.3351], ["H", 0.8333, 0.5, 0.3351], ["H", 0.0, 0.8333, 0.3351], ["H", 0.0, 0.3333, 0.3351], ["Si", 0.997, 0.4981, 0.9998], ["Si", 0.1645, 0.8357, 0.0], ["Si", 0.9988, 0.0033, 0.0002], ["Si", 0.1646, 0.331, 0.0012], ["Si", 0.3321, 0.668, 0.0], ["Si", 0.3313, 0.1634, 0.0008], ["Si", 0.4926, 0.4971, 0.9996], ["Si", 0.6695, 0.8401, 0.9984], ["Si", 0.4952, 1.0, 0.9997], ["Si", 0.6651, 0.3333, 0.0003], ["Si", 0.828, 0.6659, 0.9993], ["Si", 0.8307, 0.1668, 0.0018], ["C", 0.1637, 0.6666, 0.0124], ["C", 0.331, 0.9987, 0.0146], ["C", 0.1664, 0.1658, 0.0141], ["C", 0.3301, 0.5006, 0.0138], ["C", 0.5005, 0.8351, 0.0124], ["C", 0.4985, 0.3333, 0.013], ["C", 0.6618, 0.6673, 0.0118], ["C", 0.8326, 0.0017, 0.014], ["C", 0.6631, 0.1658, 0.0137], ["C", 0.8318, 0.5013, 0.0133], ["C", 0.9959, 0.8331, 0.0126], ["C", 0.9988, 0.3332, 0.0139], ["Si", 0.1658, 0.6664, 0.0535], ["Si", 0.333, 0.9997, 0.0543], ["Si", 0.1666, 0.1661, 0.0542], ["Si", 0.3329, 0.5002, 0.054], ["Si", 0.5006, 0.8338, 0.0534], ["Si", 0.4999, 0.3333, 0.0537], ["Si", 0.6654, 0.6668, 0.0532], ["Si", 0.833, 0.0, 0.0541], ["Si", 0.6655, 0.1661, 0.054], ["Si", 0.8332, 0.5005, 0.0537], ["Si", 0.9992, 0.8332, 0.0535], ["Si", 1.0, 0.3334, 0.0542], ["C", 0.1667, 0.5, 0.0673], ["C", 0.3333, 0.8333, 0.0673], ["C", 0.1667, 1.0, 0.0673], ["C", 0.3333, 0.3333, 0.0673], ["C", 0.5, 0.6667, 0.0673], ["C", 0.5, 0.1667, 0.0673], ["C", 0.6667, 0.5, 0.0673], ["C", 0.8333, 0.8333, 0.0673], ["C", 0.6667, 1.0, 0.0673], ["C", 0.8333, 0.3333, 0.0673], ["C", 0.0, 0.6667, 0.0673], ["C", 0.0, 0.1667, 0.0673], ["Si", 0.1667, 0.5, 0.1079], ["Si", 0.3333, 0.8333, 0.1079], ["Si", 0.1667, 1.0, 0.1079], ["Si", 0.3333, 0.3333, 0.1079], ["Si", 0.5, 0.6667, 0.1079], ["Si", 0.5, 0.1667, 0.1079], ["Si", 0.6667, 0.5, 0.1079], ["Si", 0.8333, 0.8333, 0.1079], ["Si", 0.6667, 1.0, 0.1079], ["Si", 0.8333, 0.3333, 0.1079], ["Si", 0.0, 0.6667, 0.1079], ["Si", 0.0, 0.1667, 0.1079], ["C", 0.1667, 0.6667, 0.1215], ["C", 0.3333, 0.0, 0.1215], ["C", 0.1667, 0.1667, 0.1215], ["C", 0.3333, 0.5, 0.1215], ["C", 0.5, 0.8333, 0.1215], ["C", 0.5, 0.3333, 0.1215], ["C", 0.6667, 0.6667, 0.1215], ["C", 0.8333, 0.0, 0.1215], ["C", 0.6667, 0.1667, 0.1215], ["C", 0.8333, 0.5, 0.1215], ["C", 0.0, 0.8333, 0.1215], ["C", 0.0, 0.3333, 0.1215], ["Si", 0.1667, 0.6667, 0.1619], ["Si", 0.3333, 0.0, 0.1619], ["Si", 0.1667, 0.1667, 0.1619], ["Si", 0.3333, 0.5, 0.1619], ["Si", 0.5, 0.8333, 0.1619], ["Si", 0.5, 0.3333, 0.1619], ["Si", 0.6667, 0.6667, 0.1619], ["Si", 0.8333, 0.0, 0.1619], ["Si", 0.6667, 0.1667, 0.1619], ["Si", 0.8333, 0.5, 0.1619], ["Si", 0.0, 0.8333, 0.1619], ["Si", 0.0, 0.3333, 0.1619], ["C", 1.0, 0.5, 0.1753], ["C", 0.1667, 0.8333, 0.1753], ["C", 0.0, 0.0, 0.1753], ["C", 0.1667, 0.3333, 0.1753], ["C", 0.3333, 0.6667, 0.1753], ["C", 0.3333, 0.1667, 0.1753], ["C", 0.5, 0.5, 0.1753], ["C", 0.6667, 0.8333, 0.1753], ["C", 0.5, 1.0, 0.1753], ["C", 0.6667, 0.3333, 0.1753], ["C", 0.8333, 0.6667, 0.1753], ["C", 0.8333, 0.1667, 0.1753], ["Si", 1.0, 0.5, 0.2159], ["Si", 0.1667, 0.8333, 0.2159], ["Si", 0.0, 0.0, 0.2159], ["Si", 0.1667, 0.3333, 0.2159], ["Si", 0.3333, 0.6667, 0.2159], ["Si", 0.3333, 0.1667, 0.2159], ["Si", 0.5, 0.5, 0.2159], ["Si", 0.6667, 0.8333, 0.2159], ["Si", 0.5, 1.0, 0.2159], ["Si", 0.6667, 0.3333, 0.2159], ["Si", 0.8333, 0.6667, 0.2159], ["Si", 0.8333, 0.1667, 0.2159], ["C", 0.1667, 0.6667, 0.2294], ["C", 0.3333, 0.0, 0.2294], ["C", 0.1667, 0.1667, 0.2294], ["C", 0.3333, 0.5, 0.2294], ["C", 0.5, 0.8333, 0.2294], ["C", 0.5, 0.3333, 0.2294], ["C", 0.6667, 0.6667, 0.2294], ["C", 0.8333, 0.0, 0.2294], ["C", 0.6667, 0.1667, 0.2294], ["C", 0.8333, 0.5, 0.2294], ["C", 0.0, 0.8333, 0.2294], ["C", 0.0, 0.3333, 0.2294], ["H", 0.1667, 0.6667, 0.2523], ["H", 0.3333, 0.0, 0.2523], ["H", 0.1667, 0.1667, 0.2523], ["H", 0.3333, 0.5, 0.2523], ["H", 0.5, 0.8333, 0.2523], ["H", 0.5, 0.3333, 0.2523], ["H", 0.6667, 0.6667, 0.2523], ["H", 0.8333, 0.0, 0.2523], ["H", 0.6667, 0.1667, 0.2523], ["H", 0.8333, 0.5, 0.2523], ["H", 0.0, 0.8333, 0.2523], ["H", 0.0, 0.3333, 0.2523], ["O", 0.6049, 0.7794, 0.7243], ["Ge", 0.8274, 0.3242, 0.9503], ["O", 0.427, 0.4878, 0.8704], ["O", 0.205, 0.2629, 0.7429], ["Ge", 0.3133, 0.3846, 0.9434], ["O", 0.983, 0.4769, 0.9644], ["O", 0.3304, 0.1524, 0.9656], ["Ge", 0.0165, 0.4818, 0.8578], ["O", 0.6494, 0.8345, 0.6223], ["O", 0.1604, 0.8299, 0.622], ["O", 0.6351, 0.049, 0.7201], ["O", 0.0103, 0.9876, 0.6239], ["Ge", 0.7892, 0.2052, 0.7354], ["O", 0.4091, 0.9058, 0.8647], ["Ge", 0.5261, 0.6527, 0.8888], ["O", 0.9378, 0.1928, 0.725], ["O", 0.6948, 0.6861, 0.7713], ["Ge", 0.878, 0.1374, 0.6591], ["O", 0.059, 0.2069, 0.6683], ["O", 0.345, 0.6764, 0.6227], ["O", 0.4233, 0.0883, 0.8105], ["O", 0.9964, 0.0179, 0.9653], ["Ge", 0.4098, 0.1411, 0.6535], ["Ge", 0.2502, 0.8361, 0.8865], ["O", 0.9772, 0.0399, 0.8669], ["O", 0.8031, 0.309, 0.9137], ["O", 0.2697, 0.4863, 0.9199], ["Ge", 0.174, 0.3904, 0.6592], ["O", 0.6675, 0.3554, 0.6231], ["O", 0.8259, 0.2603, 0.6709], ["O", 0.3919, 0.5569, 0.7656], ["Ge", 0.9005, 0.1406, 0.8794], ["O", 0.2368, 0.7802, 0.8095], ["O", 0.2143, 0.0128, 0.7673], ["O", 0.9547, 0.7411, 0.7934], ["O", 0.2377, 0.0259, 0.6667], ["Ge", 0.3256, 0.983, 0.7437], ["O", 0.1231, 0.8755, 0.8703], ["O", 0.4715, 0.7576, 0.9089], ["O", 0.9891, 0.7922, 0.6731], ["O", 0.9782, 0.4781, 0.6216], ["Ge", 0.3109, 0.6609, 0.929], ["O", 0.3211, 0.2705, 0.9179], ["O", 0.5297, 0.1019, 0.6722], ["O", 0.5537, 0.9135, 0.817], ["O", 0.0652, 0.023, 0.7098], ["O", 0.0151, 0.3199, 0.8664], ["Ge", 0.3261, 0.0004, 0.9483], ["Ge", 0.495, 0.8283, 0.6373], ["O", 0.9289, 0.9799, 0.7643], ["Ge", 0.2752, 0.373, 0.773], ["O", 0.4877, 0.9801, 0.6227], ["O", 0.3284, 0.9983, 0.9115], ["Ge", 0.5718, 0.2145, 0.7027], ["Ge", 0.626, 0.9045, 0.6986], ["O", 0.5297, 0.5016, 0.622], ["O", 0.1651, 0.3215, 0.9663], ["O", 0.0985, 0.4951, 0.671], ["O", 0.4785, 0.0006, 0.9645], ["Ge", 0.0496, 0.8523, 0.7078], ["O", 0.3003, 0.1928, 0.8605], ["Ge", 0.0883, 0.9072, 0.6449], ["Ge", 0.5559, 0.6295, 0.7463], ["O", 0.641, 0.6044, 0.6698], ["Ge", 0.035, 0.1093, 0.7378], ["O", 0.338, 0.6724, 0.9654], ["Ge", 0.7526, 0.4174, 0.8935], ["Ge", 0.8813, 0.7947, 0.7651], ["O", 0.8933, 0.1208, 0.917], ["Ge", 0.5729, 0.9179, 0.8551], ["Ge", 0.6969, 0.5282, 0.6408], ["O", 0.824, 0.2563, 0.7722], ["O", 0.8515, 0.584, 0.9107], ["O", 0.3591, 0.1801, 0.6215], ["O", 0.5265, 0.4834, 0.7244], ["O", 0.3283, 0.4575, 0.6802], ["O", 0.7277, 0.0816, 0.8647], ["O", 0.1904, 0.3652, 0.6228], ["O", 0.1747, 0.8536, 0.9652], ["O", 0.2101, 0.8558, 0.7187], ["Ge", 0.2799, 0.113, 0.8], ["O", 0.4711, 0.48, 0.9645], ["O", 0.8276, 0.1716, 0.9661], ["Ge", 0.8532, 0.9819, 0.9421], ["O", 0.7363, 0.3245, 0.7207], ["O", 0.3552, 0.3001, 0.7947], ["O", 0.6937, 0.8674, 0.9631], ["O", 0.8171, 0.6604, 0.9645], ["O", 0.4397, 0.153, 0.7292], ["O", 0.5703, 0.3236, 0.8864], ["Ge", 0.4931, 0.4731, 0.6876], ["Ge", 0.9919, 0.3968, 0.784], ["O", 0.0541, 0.5611, 0.7649], ["O", 0.6145, 0.7801, 0.8616], ["O", 0.4812, 0.8185, 0.6745], ["O", 0.8385, 0.446, 0.8607], ["O", 0.9153, 0.7387, 0.7322], ["O", 0.836, 0.6729, 0.621], ["O", 0.4211, 0.9174, 0.7635], ["O", 0.1664, 0.6431, 0.8645], ["O", 0.1185, 0.3458, 0.7913], ["O", 0.4909, 0.3042, 0.6793], ["Ge", 0.4084, 0.3266, 0.8848], ["O", 0.1231, 0.0268, 0.8201], ["Ge", 0.4123, 0.9234, 0.8014], ["Ge", 0.0694, 0.6708, 0.795], ["Ge", 0.9226, 0.4402, 0.6573], ["O", 0.1963, 0.7197, 0.9172], ["O", 0.678, 0.3306, 0.965], ["O", 0.8105, 0.5041, 0.6676], ["O", 0.7812, 0.9725, 0.6773], ["Ge", 0.1319, 0.0342, 0.8579], ["O", 0.8467, 0.1461, 0.6227], ["Ge", 0.7804, 0.6761, 0.9289], ["O", 0.8545, 0.8543, 0.9181], ["O", 0.9981, 0.4973, 0.8164], ["O", 0.6047, 0.5909, 0.9143]]}, "definitions": "The barrier for holes is the channel's valence edge less the insulator's, and that for electrons is the insulator's conduction edge less the channel's. By our own rule, the glass's valence edge passes over one filled level for every 20 anions, which in oxides usually puts it 0.2 to 0.7 eV under the highest, and with nitrogen can put it further. Its conduction edge passes over up to as many empty levels that are spread over fewer than ten atoms.", "run_times": ["r²SCAN and HSE06 on the channel's crystal (8 atoms): 8 s on 16 vCPUs (Intel Xeon).", "melt, quench and vibrations of the glass with PET-MAD, 6 runs (114 atoms): 2,234 to 2,953 s each on 4 vCPUs (AMD EPYC).", "r²SCAN relaxation of the glass in the DFT code, 6 runs (114 atoms): 148 to 634 s each on 16 vCPUs (AMD EPYC, Intel Xeon).", "levels of the glass in the DFT code, once with HSE06 and twice with dielectric-dependent PBE0, 6 runs (114 atoms): 408 to 4,064 s each on 16 vCPUs (AMD EPYC, Intel Xeon).", "melt and quench of the insulator on the channel with PET-MAD, 10 runs (285 atoms): 1,454 to 3,726 s each on 16 vCPUs (AMD EPYC).", "r²SCAN relaxation of the stack in the DFT code, 10 runs (381 atoms): 184 to 346 s each on 16 vCPUs (AMD EPYC)."]}